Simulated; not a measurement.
{"formula": "Y2NiIr", "space_group": "Fm-3m", "property": "Bader charges", "method": {"name": "r²SCAN, with Bader's analysis of the density", "program": "our DFT code", "known_error": "In our tests on over 100 crystals, our DFT code's and VASP's mean charges of an element differed by 0.01 e in the median, and by about 0.3 e at most, in perchlorates, where our DFT code's match a calculation with all the electrons."}, "notes": ["A Bader charge is not an oxidation state: in a salt it's usually smaller, and in an alloy it also counts how the atoms share the space.", "Our own script averages the atoms' charges, and gives any maximum of the density on a bond between two like atoms of a non-metal or metalloid to those atoms.", "Electrons between the atoms, as in an electride, count as an atom's unless the density has a maximum there.", "The values leave out spin–orbit coupling."], "caution": "The crystal's structure or ground state is in some doubt; see the notes after the results.", "values": {"mean_charges_e": {"Y": 1.61, "Ni": -1.01, "Ir": -2.2}, "mean_basin_volumes_Å3": {"Y": 14.6, "Ni": 19.9, "Ir": 29.3}}, "structure": {"cell": {"a": 6.792}, "sites": [["Y", "8c", 0.25, 0.25, 0.25], ["Ni", "4a", 0, 0, 0], ["Ir", "4b", 0.5, 0.5, 0.5]], "relaxed_in": "r²SCAN", "starting_structure": "a calculated one from the Materials Project"}, "ground_state": {"method": "r²SCAN", "program": "our DFT code", "energy_above_hull_meV_per_atom": 39, "magnetic_order": "none"}, "notes_on_the_results": {"notes": ["The remaining notes are on the crystal's structure and ground state.", "Another structure of this formula, one from OQMD in space group P2_1/m, lies 33 meV per atom below the crystal."]}, "run_times": {"this_property": ["Our DFT code, r²SCAN single point with Bader charges (4 atoms, 14×14×14 k-mesh): 13 s on 4 vCPUs (Intel Xeon)."]}}